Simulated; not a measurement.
{"formula": "CaMg(CO3)2", "space_group": "R-3", "property": "point defect", "of": {"defect": "F on O's site"}, "method": {"name": "r²SCAN supercell at one k-point, searched from several starting structures in PBEsol, corrected for its size, and set against HSE06's band edges", "program": "VASP 6.6.1, with our DFT code for the band edges and the permittivity, and pydefect 0.10.1 for the correction", "known_error": "Twenty donors' levels were 0.15 eV from measured ones on average, but the seven deeper than 0.1 eV were 0.4 off and the worst 1.4; formation energies were 0.5 eV off for Schottky and Frenkel pairs, nearly all in halides, and a like calculation of neutral oxygen vacancies was 0.8 eV off."}, "notes": ["Charges from +1 to −1 were calculated, in a supercell of 80 atoms whose images lie 9.6 Å apart. There, at one mean-value k-point, away from Γ, VASP relaxed eight defect structures with PBEsol, and then, with r²SCAN, the best at each charge that the defect held. A relaxation stops, often at its first step in the second functional, once it is predicted to gain under 4 meV more in the first or 8 meV in the second, and that gain is counted. One that runs out of steps may have up to 50 meV left. The size correction (after Kumagai and Oba) uses a static permittivity of 6.4 to 8.0 by axis.", "The remaining notes are on the crystal's structure and ground state.", "The gap in r²SCAN is typically 20 to 30% too narrow, by our tests."], "caution": "Some of these results are doubtful; see the notes after them.", "structure": {"cell": {"a": 4.81, "c": 15.937}, "sites": [["Ca", "3a", 0, 0, 0], ["Mg", "3b", 0, 0, 0.5], ["C", "6c", 0, 0, 0.2427], ["O", "18f", 0.0342, 0.2826, 0.2437]], "relaxed_in": "r²SCAN", "starting_structure": "a measured one from the Crystallography Open Database"}, "values": {"host_band_gap_eV": 7.21, "stable_charges": [1, 0, -1], "transition_levels": [{"charges": "+1/0", "above_valence_band_eV": 3.84, "below_conduction_band_eV": 3.37}, {"charges": "0/-1", "above_valence_band_eV": 4.33, "below_conduction_band_eV": 2.88}], "formation_energy_with_fermi_level_at_valence_band_top_eV": {"+1": -1.14, "0": 2.71, "-1": 7.04}, "formation_energy_with_fermi_level_in_mid_gap_eV": 2.47, "growth_for_these_energies": {"favours_the_defect": "most", "chemical_potentials_from_elements_at_0_K_eV": {"F": -3.32, "O": -2.05}, "in_equilibrium_with": ["elemental C", "solid MgCO₃ from the Materials Project", "solid CO₂ from the Materials Project", "solid CaF₂ from the Materials Project"]}, "unpaired_electrons": {"+1": 0, "0": 1, "-1": 0}, "capture_of_a_carrier": {"charge_before": 0, "captures": "hole", "zero_phonon_line_eV": 3.84, "relaxation_energy_eV": 2.68, "mean_phonon_energy_meV": 70, "huang_rhys_factor": 38.3, "classical_barrier_to_nonradiative_capture_eV": 0.13, "emission_peak_if_radiative_eV": 1.17, "emission_width_at_300_K_eV": 1.09}}, "ground_state": {"method": "r²SCAN", "program": "our DFT code", "energy_above_hull_meV_per_atom": 0, "magnetic_order": "none"}, "notes_on_the_results": {"notes": ["Aligned by the mean electrostatic potential, HSE06's valence-band top lies 0.92 eV below r²SCAN's, and its conduction-band bottom 0.47 eV above r²SCAN's, whose gap is 5.83 eV with the supercell's settings. Unless it is said below, a deep level stays put while those edges move, so its depth changes by that edge's shift.", "At a charge of +1, it has 1 C at 1.44 Å, where O had 1 C at 1.28 Å. At a charge of 0, with one unpaired electron and 58% of the atoms' spin on one C, it has 1 Mg at 1.93 Å, 1 C at 2.13 Å and 1 Ca at 2.22 Å, where O had 1 C at 1.28 Å, 1 Mg at 2.08 Å and 1 Ca at 2.38 Å, and lies 0.4 Å off the site. At a charge of −1, it has 1 Mg at 1.93 Å, 2 Ca at 2.22 to 2.68 Å and 1 C at 2.44 Å, where O had 1 C at 1.28 Å, 1 Mg at 2.08 Å and 1 Ca at 2.38 Å, and lies 0.7 Å off the site, and one C atom has moved 0.8 Å away from the defect's site.", "At a charge of 0 the defect can capture a hole from the valence-band top, which frees 3.84 eV. The atoms then move, by 3.7 amu^½ Å in mass-weighted distance, and give 2.68 eV to phonons, so the emission peaks at 1.17 eV. Of that relaxation, 0.43 eV is the correction for the cell's size, mostly for the ions' polarisation beyond it. The motion and its forces are only those within the cell. By the forces that set off that motion, the phonons' mean energy is 70 meV, and so the Huang–Rhys factor is 38. That makes the band 1.02 eV wide at half its height in the cold, and 1.09 eV at 300 K. The two states' parabolas cross 0.13 eV up, which is the classical barrier to capture without light. Any error in HSE06's gap passes into these energies. Stiff modes rule the phonons' mean energy, so the Huang–Rhys factor is a lower bound. The hole is taken from its band's edge, though by this method it first traps itself in this crystal, by 1.05 eV, which would lower the zero-phonon line by as much. In our tests in GaN, this method's emission peaks were 0.15 to 0.9 eV too low.", "F₂ and O₂ are taken as no richer than at 1000 K and 1 bar, and all else is at 0 K. With the Fermi level less than 1.14 eV above the valence-band top, or less than 0.17 eV below the conduction-band bottom, its energy is below zero, so it would form until it had pushed the Fermi level back.", "Only the nearest neighbours are listed, so longer bonds may be left out. HSE06 often makes so wide a gap too narrow, by a few tenths of an eV or, in the widest, by over 2 eV, so levels may lie further from one edge or both than is given, and one just inside the true gap may be missed. The edges' error also passes into the formation energies of charged states, and of those with a shallow or localised carrier."]}, "run_times": {"this_property": ["Our DFT code, r²SCAN single point (10 atoms, 98 k-points): 5 s on 4 vCPUs (AMD EPYC).", "Our DFT code, HSE06 single point with band energies (10 atoms, 4×4×4 k-mesh, bands at 3 k-points): 19 s on 16 vCPUs (AMD EPYC).", "Our DFT code, r²SCAN single point with band energies (10 atoms, 196 k-points, bands at 4 k-points): 6 s on 4 vCPUs (AMD EPYC).", "Our DFT code, r²SCAN DFPT Γ-point phonons, permittivity and Born charges with their ground state (10 atoms, 98 k-points, further k-points of its own for the field's response): 12 s on 16 vCPUs (AMD EPYC).", "pydefect, finite-size charge corrections, 9 runs: 2 to 3 s each on 4 vCPUs, summing to 20 s.", "Its runs, timed or not, include those on the perfect crystal, and any on an element, but not those behind its hull of competing phases."]}}